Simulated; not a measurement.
{"formula": "LaCu3Ti4O12", "space_group": "Im-3", "property": "relaxed structure and formation energy", "method": {"name": "r²SCAN+U (U = 1.4 eV on Ti)", "program": "dft", "known_error": "On oxides and halides with a U in our tests, it missed measured formation enthalpies by 0.03 eV per atom and volumes by 1% on average. Its competing phases and elements may have used any of our builds. Put on one zero, their energies agreed within 0.13 meV per atom in nine of ten, but about one magnetic run in fifty ended in another state."}, "notes": ["A learned potential took the relaxation's first steps, and DFT finished it. No distortion of lower symmetry was looked for, except any that an order of spins or orbitals brings, so the crystal may be unstable against one.", "The hull is built from a list of measured and predicted phases of these elements, in the same method. Most of those were relaxed by a learned potential and then loosely by DFT, which in a few left the potential's cell as it was.", "The energies of the metals with a U, and of O₂, F₂ and Cl₂, each have a shift that is fitted to measured formation enthalpies.", "The states at the Fermi level are averaged over about 0.1 eV.", "The formation energy is relative to double hcp La, fcc Cu, Ti's fitted energy and O₂'s fitted energy.", "Our list of phases has no other structure of this formula, so none was compared.", "r²SCAN binds monovalent Cu in oxides too weakly against divalent Cu and the metal, by about 0.1 eV for each Cu atom in our test against measurement. So it makes Cu₂O unstable against CuO and Cu, though the real one is stable.", "r²SCAN+U can choose the wrong magnetic order, or give one to a crystal that really has none."], "caution": "Some of these results are doubtful; see the notes after them.", "values": {"formation_energy_eV_per_atom": -2.676, "energy_above_hull_meV_per_atom": 30, "band_gap_eV": 0.0, "states_at_fermi_level_per_eV_per_atom": 0.3, "unenhanced_sommerfeld_coefficient_mJ_per_K2_per_mol_of_atoms": 0.7, "density_g_per_cm3": 5.68, "volume_Å3_per_atom": 10.42, "magnetic_order": "ferromagnetic", "kind_of_order_is_decided_in_this_method": false, "net_moment_μB_per_formula_unit": 2.0, "dimensions_of_bonding": 3, "is_polar": false, "nearest_neighbours_Å": {"Ti–O": 1.97, "Cu–O": 2.01, "La–O": 2.61}, "neighbours": {"La": "12 O at 2.61 Å [LaO₁₂ icosahedron]", "Cu": "8 O (4 at 2.01 and 4 at 2.82 Å) [CuO₄ square, angles 84 to 96°; 4 more O at 3.27 Å]", "Ti": "6 O at 1.97 Å [TiO₆ octahedron]", "O": "2 Ti at 1.97 Å, 2 Cu at 2.01 and 2.82 Å and 1 La at 2.61 Å"}, "shortest_distances_of_other_pairs_Å": {"La–Ti": 3.23, "Cu–Ti": 3.23, "La–Cu": 3.74, "Cu–Cu": 3.74, "Ti–Ti": 3.74}, "lowest_mixture_of_other_formulas": [{"formula": "La2Ti4O11", "space_group": "C2/c", "share_of_atoms": 0.425, "formation_energy_eV_per_atom": -3.538, "structure_is_by_analogy": true}, {"formula": "TiO2", "space_group": "I4_1/amd", "share_of_atoms": 0.3, "formation_energy_eV_per_atom": -3.301, "structure_is_from": "the Materials Project"}, {"formula": "CuO", "space_group": "C2/c", "share_of_atoms": 0.25, "formation_energy_eV_per_atom": -0.845, "structure_is_from": "the Materials Project"}, {"formula": "Cu", "share_of_atoms": 0.025}], "energy_above_that_mixture_meV_per_atom": 30}, "structure": {"cell": {"a": 7.471}, "sites": [["La", "2a", 0, 0, 0], ["Cu", "6b", 0, 0.5, 0.5], ["Ti", "8c", 0.25, 0.25, 0.25], ["O", "24g", 0, 0.1799, 0.2994]], "relaxed_in": "r²SCAN+U (U = 1.4 eV on Ti)", "before_relaxation": {"source": "a calculated one from the Alexandria database", "space_group": "Im-3", "cell": {"a": 7.525}, "sites": [["La", "2a", 0, 0, 0], ["Cu", "6b", 0, 0.5, 0.5], ["Ti", "8c", 0.25, 0.25, 0.25], ["O", "24g", 0, 0.1794, 0.2989]]}}, "notes_on_the_results": {"notes": ["Through its 12 O, La shares faces with 8 Ti, edges with 6 Cu, and corners with 12 Cu. Through its 8 O, Cu shares edges with 2 La, 4 Cu and 8 Ti, and corners with 4 La. Through its 6 O, Ti shares faces with 2 La, edges with 6 Cu, and corners with 6 Ti (Ti–O–Ti 142°).", "The TiO₂ in the mixture lies 8 meV per atom below its usual form, which is in space group P4_2/mnm (COD 9001681).", "The magnetic order is undecided, since the lowest states are too close to rank with confidence.", "Occupations of the d shells' natural orbitals, out of 1 for each spin, with U = 1.4 eV on Ti: Ti, 0.29 × 2, 0.19, 0.17 × 2 in both spins.", "Its Fermi level lies about 0.3 eV above a gap of about 0.7 eV, with 1 electron between them for every 20 atoms.", "The crystal comes out as a metal with its U, which suits insulators: a U favours moments, and an order of charges or orbitals that would open a gap can be missed."]}, "run_times": {"relaxation_and_ground_state": ["The learned potential PET-MAD, first guess at the structure, which DFT may not use (20 atoms): 14 s on 4 vCPUs (AMD EPYC).", "r²SCAN+U single point, 6 runs (20 atoms): from 12 s (5×5×5 k-mesh, light settings) to 22 s (108 k-points, spin-polarised, light settings) on 4 vCPUs (Intel Xeon), summing to 1.8 min.", "r²SCAN+U single point, 8 runs (spin-polarised): from 7 s (40 atoms, 54 k-points, light settings) to 45 s (80 atoms, 32 k-points, light settings) on 16 vCPUs, summing to 2.5 min.", "r²SCAN+U relaxation (20 atoms, 6×6×6 k-mesh, spin-polarised, 4 steps): 15 s on 16 vCPUs (Intel Xeon).", "r²SCAN+U single point with band energies, 2 runs (20 atoms, 8×8×8 k-mesh, spin-polarised): 12 s (bands at 64 k-points) and 25 s (bands at 2 k-points) on 16 vCPUs.", "Together these used 62 vCPU-minutes."]}}